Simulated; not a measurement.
{"formula": "Y4BiSb2Se", "space_group": "P2/m", "property": "orbital make-up of the electronic states", "method": {"name": "r²SCAN+rVV10, with Löwdin's projections of the states", "program": "our DFT code", "known_error": "In our tests on 61 crystals, our DFT code and VASP agreed within 0.05 eV on a centre and 1 point on a share nine times in ten, but another choice of orbitals often changes a share by 10 to 60% of itself, and typically moves a centre by 0.1 eV, or by 0.3 for an early metal's d and 0.7 for a metal's p."}, "notes": ["Our DFT code projects the states on free atoms' orbitals, made orthogonal by Löwdin's method, and our own script averages over energy, so counts and shares are approximate.", "A shell's centre is the mean energy of the middle 80% of its filled states, over all its element's atoms, and its marks are the means around their 10% and 90% points. Its count includes its share of the bonds, so a formally empty shell has one too.", "Energies are from the Fermi level, and states are counted down to −17 eV. A shell may have gaps between its marks, so its centre is a mean and needn't be a level. Weight in a distant band can pull a mark far out, and the centre too.", "Densities of states are of both spins, and are converged to about 5%, except beside narrow peaks and in dips. Those at the Fermi level are averaged over about 0.1 eV, so beside a steep edge they take in its tail.", "The rest of the states lies in shells that aren't named, such as most elements' outer s, or in no orbital, as between the atoms. Most metals' empty p shells aren't projected on, so their neighbours' counts and shares take in part of that weight.", "The d shell of Y is wide enough to take in part of the neighbours' states, so its weight in the filled states and at the Fermi level can be too high.", "These states are calculated without spin–orbit coupling, which would split Bi 6p, Sb 5p and Se 4p."], "values": {"filled_shells": {"Y 4d": {"electrons_per_atom": 2.0, "centre_eV": null, "lower_mark_eV": null, "upper_mark_eV": -1.0}, "Bi 6s": {"electrons_per_atom": 1.6, "centre_eV": -11.46, "lower_mark_eV": -11.7, "upper_mark_eV": -10.7}, "Bi 6p": {"electrons_per_atom": 3.9, "centre_eV": -2.79, "lower_mark_eV": -4.4, "upper_mark_eV": -1.6}, "Sb 5s": {"electrons_per_atom": 1.5, "centre_eV": -9.81, "lower_mark_eV": -10.2, "upper_mark_eV": -9.0}, "Sb 5p": {"electrons_per_atom": 3.9, "centre_eV": -2.91, "lower_mark_eV": -4.3, "upper_mark_eV": -1.8}, "Se 4p": {"electrons_per_atom": 4.7, "centre_eV": -4.68, "lower_mark_eV": -5.3, "upper_mark_eV": -3.2}}, "states_at_the_fermi_level_per_eV_per_atom": 0.24, "mean_states_per_eV_per_atom_in_ranges_from_the_fermi_level": {"−1.5 to 0 eV": 0.14, "−0.3 to 0 eV": 0.21, "0 to 0.3 eV": 0.33, "0 to 1.5 eV": 0.55}, "shares_at_the_fermi_level_percent": {"Y 4d": 81, "Sb 5p": 7, "Bi 6p": 4, "Se 4p": 2, "the rest": 5}, "states_at_the_fermi_level_per_eV_per_atom_of_its_element": {"Y 4d": 0.39, "Bi 6s": 0.002, "Bi 6p": 0.078, "Sb 5s": 0.002, "Sb 5p": 0.067, "Se 4p": 0.046}}, "structure": {"cell": {"a": 7.484, "b": 4.323, "c": 7.488, "beta": 109.52}, "sites": [["Y", "2m", 0.2486, 0, 0.7448], ["Y", "2n", 0.2516, 0.5, 0.2559], ["Bi", "1a", 0, 0, 0], ["Sb", "1e", 0.5, 0.5, 0], ["Sb", "1g", 0.5, 0, 0.5], ["Se", "1f", 0, 0.5, 0.5]], "relaxed_in": "r²SCAN+rVV10", "starting_structure": "a calculated one from the Alexandria database"}, "ground_state": {"method": "r²SCAN+rVV10", "program": "our DFT code", "energy_above_hull_meV_per_atom": 13, "magnetic_order": "none"}, "notes_on_the_results": {"notes": ["Part of Y 4d lies far down, among the s bands, which pull its lower mark down to −8.4 eV, and can pull its centre too, which comes out at −3.21 eV, so neither is given as a value.", "Within 1.5 eV of the Fermi level the density of states, per eV and atom and averaged over about 0.1 eV, is highest (0.97) at the upper end of that range. Within 1.5 eV of the Fermi level it is lowest (0.071) at −0.85 eV."]}, "run_times": {"this_property": ["Our DFT code, r²SCAN+rVV10 single point with density of states (8 atoms, 200 k-points, 1,500-point k-mesh for the density of states): 40 s on 16 vCPUs (AMD EPYC)."]}}